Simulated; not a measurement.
{"formula": "NaClO3", "space_group": "P2_13", "property": "relaxed structure and ground state", "method": {"name": "MS2", "program": "VASP 6.6.1", "in_general": "The crystal is relaxed with density functional theory in VASP, a plane-wave PAW code, using MS2, a meta-GGA functional, with spin. DFT starts from a learned potential's guess (PET-MAD or PET-OMat) where that lies near the starting structure, and from the starting structure too where the guess goes far. A few collinear magnetic orders are tried wherever a moment survives, and the relaxation keeps the starting symmetry unless such an order lowers it. All this is at 0 K, for perfectly ordered crystals, without zero-point energy, spin–orbit coupling, a Hubbard U or long-range dispersion forces. VASP gives the energies, forces and stresses, and our own optimiser moves the atoms and the cell, with the stress corrected for the finite cutoff. In our tests, runs on one structure settled in states up to 0.17 eV per atom apart, and volumes were up to 8% too small."}, "values": {"volume_Å3_per_atom": 14.09, "density_g_per_cm3": 2.51, "formation_energy_eV_per_atom": -0.629, "band_gap_eV": 6.26, "least_direct_gap_eV": 6.26, "magnetic_order": "none"}, "structure": {"cell": {"a": 6.556}, "sites": [["Na", "4a", 0.0682, 0.0682, 0.0682], ["Cl", "4a", 0.4164, 0.4164, 0.4164], ["O", "12b", 0.0027, 0.198, 0.4058]], "relaxed_in": "MS2", "starting_structure": "a measured one from the Crystallography Open Database", "before_relaxation": {"space_group": "P2_13", "cell": {"a": 6.57}, "sites": [["Na", "4a", 0.064, 0.064, 0.064], ["Cl", "4a", 0.417, 0.417, 0.417], ["O", "12b", 0, 0.197, 0.408]]}}, "measured": ["Measured at an unlisted temperature: a = 6.570 Å (Zeitschrift für Kristallographie 71, 517, 1929; COD 1010216). Cells that old were often given in kX units, and so may be 0.2% too short. The relaxed volume is 0.6% smaller. In the measured cell, the relaxed fractional coordinates put every atom within 0.05 Å of its measured place."], "notes_on_the_results": {"notes": ["Relaxed NaClO₃: space group P2_13, 20 atoms in the primitive cell, 14.09 Å³ per atom, 2.51 g/cm³", "Neighbours: Na has 6 O (3 at 2.41 and 3 at 2.48 Å) [NaO₆ octahedron, angles 84 to 104°]. Cl has 3 O at 1.50 Å. O has 1 Cl at 1.50 Å and 2 Na at 2.41 and 2.48 Å.", "Formation energy: −0.629 eV per atom, from bcc Na (space group Im-3m), Cl₂ molecules and O₂ molecules.", "Magnetism: no moments survive from a start with parallel spins.", "Band gap (MS2): 6.26 eV, direct, at a point near k = (0.4, 0, 0). Here k is in the reciprocal axes of the conventional cell."]}, "run_times": {"this_calculation": ["VASP, MS2 single point, 2 runs (20 atoms): 3.1 min (3×3×3 k-mesh, spin-polarised, light settings) and 3.6 min (5×5×5 k-mesh) on 4 vCPUs (AMD EPYC).", "The learned potential PET-OMat, finite-difference Hessian to precondition DFT's relaxation (20 atoms): 8 s on 4 vCPUs (AMD EPYC).", "VASP, MS2 relaxation (20 atoms, 3×3×3 k-mesh, 3 steps): 2.4 min on 16 vCPUs (Intel Xeon).", "VASP, MS2 single point with band energies (20 atoms, 32 k-points, bands at 52 k-points): 4.3 min on 16 vCPUs (AMD EPYC).", "Together these used 2.2 vCPU-hours."]}}